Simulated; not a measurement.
{"series": "Pt adatoms on faces of Al", "what_changes": "the face", "about": "These values are gathered from the members' own records, and the series may have further members that aren't given here. A pair of members is compared in the methods that have both. The methods disagree on it if two put it in opposite orders, each by more than any stated margin, and it's otherwise too close to tell if one is within that margin. Signs are counted likewise. A percentage is null where the mean size is within the margin. Agreement between methods doesn't show that they're right.", "quantities": [{"quantity": "adsorption energy, in eV", "methods_and_checks": ["Plane-wave PAW in the DFT code. Sites and paths were searched on a learned potential that was corrected to each member's first method, and were converged in every semilocal one, while any hybrid's values are single points. An adsorption energy is from the clean slab and the free atom, and is negative where the atom binds. Against 26 measured adsorption energies of metal atoms, nearly all on metals, r²SCAN+rVV10's median error is 26% (0.53 eV; always guessing the measured median gives 15%), and it binds too strongly in 21. That misses our mark of 10%."], "members": [{"member": "Al(100)", "note": "Its own record lists a doubt.", "r²SCAN+rVV10": -7.855, "PBEsol": -8.254, "RPBE": -6.836}, {"member": "Al(110)", "note": "Its own record lists a doubt, and the adatom is only metastable on the surface. A rearranged structure has an adsorption energy of -8.09 eV in r²SCAN+rVV10.", "r²SCAN+rVV10": -7.757, "PBEsol": -8.063, "RPBE": -6.722}, {"member": "Al(111)", "r²SCAN+rVV10": -6.418, "PBEsol": -6.728, "RPBE": -5.637}], "agreement": {"margin": 0.02, "all methods": {"on_each_member's_sign": {"agree": 3, "disagree": 0}, "on_each_pair's_order": {"agree": 3, "disagree": 0}}, "PBEsol against r²SCAN+rVV10": {"on_each_member's_sign": {"agree": 3, "disagree": 0}, "on_each_pair's_order": {"agree": 3, "disagree": 0}, "mean_difference": -0.338, "mean_absolute_difference_as_percent_of_the_mean_size": 4.6, "mean_absolute_difference_in_changes_between_members_as_percent_of_their_mean_size": 6.5}, "RPBE against r²SCAN+rVV10": {"on_each_member's_sign": {"agree": 3, "disagree": 0}, "on_each_pair's_order": {"agree": 3, "disagree": 0}, "mean_difference": 0.945, "mean_absolute_difference_as_percent_of_the_mean_size": 12.9, "mean_absolute_difference_in_changes_between_members_as_percent_of_their_mean_size": 17.7}}}, {"quantity": "barrier for exchange with a surface atom, in eV", "methods_and_checks": ["Plane-wave PAW in the DFT code. Sites and paths were searched on a learned potential that was corrected to each member's first method, and were converged in every semilocal one, while any hybrid's values are single points. In an exchange the adatom takes a surface atom's place, and that atom becomes the adatom. On flat faces, mostly of metals, r²SCAN+rVV10's barriers have a median error of 26% against 87 measurements, which misses our mark of 20%."], "members": [{"member": "Al(110)", "note": "Its own record lists a doubt, and the adatom is only metastable on the surface. A rearranged structure has an adsorption energy of -8.09 eV in r²SCAN+rVV10.", "r²SCAN+rVV10": 0.559, "PBEsol": 0.482, "RPBE": 0.532}, {"member": "Al(111)", "r²SCAN+rVV10": 0.547, "PBEsol": 0.427, "RPBE": 0.462}], "agreement": {"margin": 0.02, "all methods": {"on_each_member's_sign": {"agree": 2, "disagree": 0}, "on_each_pair's_order": {"agree": 0, "disagree": 0, "too_close_to_tell": 1}}, "PBEsol against r²SCAN+rVV10": {"on_each_member's_sign": {"agree": 2, "disagree": 0}, "on_each_pair's_order": {"agree": 0, "disagree": 0, "too_close_to_tell": 1}, "mean_difference": -0.0985, "mean_absolute_difference_as_percent_of_the_mean_size": 17.8, "mean_absolute_difference_in_changes_between_members_as_percent_of_their_mean_size": null}, "RPBE against r²SCAN+rVV10": {"on_each_member's_sign": {"agree": 2, "disagree": 0}, "on_each_pair's_order": {"agree": 0, "disagree": 0, "too_close_to_tell": 1}, "mean_difference": -0.056, "mean_absolute_difference_as_percent_of_the_mean_size": 10.1, "mean_absolute_difference_in_changes_between_members_as_percent_of_their_mean_size": null}}}]}